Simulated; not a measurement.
{"series": "Nb through openings in monolayer 1H-MoS₂", "what_changes": "the opening", "about": "These values are gathered from the members' own records, and the series may have further members that aren't given here. A pair of members is compared in the methods that have both. The methods disagree on it if two put it in opposite orders, each by more than any stated margin, and it's otherwise too close to tell if one is within that margin. Signs are counted likewise. A percentage is null where the mean size is within the margin. Agreement between methods doesn't show that they're right.", "quantities": [{"quantity": "the barrier for one neutral atom to pass through, from where it lands on the upper face (0 where it falls into the opening; a low one can hide a deep trap, as it leaves out the energy to get away), in eV", "methods_and_checks": ["Plane-wave PAW DFT in our DFT code, on a neutral, free-standing sheet. r²SCAN+rVV10 (in TaS₂ and NbS₂, rev-vdW-DF2) relaxed the minima and paths, which the learned potential PET-MAD-S 1.6 proposed, and the other functionals are single points at its structures. The barriers are unchecked, as we found no measured one for a metal's passage through a known opening. Against related measurements, mostly on supported sheets or bulk crystals, r²SCAN+rVV10 missed two of our marks. Taking a top under the free atom's energy plus 0.3 eV as passable, it gave 4 of 5 reported outcomes (3 of them inferred with DFT's help), but not the only one that was blocked, Au at bilayer silica. For K on graphene it gave a binding 46% (0.46 eV) stronger, and a height just over 7% lower, than those on graphite, against marks of 25% and 7%. It met our marks on 6 bond lengths in graphene's holes (1.2% off on average; 4 are EXAFS fits of N-doped carbon powders) and on adatoms' sites and magnetism (5 of 6 right, but not Co's site). The search can miss a lower path or minimum. A second one, with other random starts and twice the effort, moved 5 of 58 random cases' barriers by over 0.1 eV: one down by 0.4 eV (53%), and four up by 8 to 14%. Another learned potential led DFT to a barrier over 0.1 eV lower in 2 of 27 (by 4 to 5%), and to such a deeper minimum in 1 of 28 (by 7% of its binding). Cells about twice as large moved 10 barriers by 0.05 eV on average (1.5% of their mean, but 45% of the smallest), and their binding energies by up to 7%, though the cases that depend most on the k-mesh weren't among them. In 4 cases VASP, on the same structures, differed by up to 0.02 eV in the barrier (at most 8%) and up to 0.13 eV in the binding energy (29% of that one)."], "members": [{"member": "Nb in place of one Mo", "note": "A trap lies on the path, out of which the atom has to climb about 3.3 eV in r²SCAN+rVV10, more than the barrier from above. In r²SCAN+rVV10 the cell's moment is 4 μB at the upper landing and 0 at the top, so the barrier assumes that the spin changes freely on the way.", "r²SCAN+rVV10": 2.72, "HSE06+rVV10": 2.41, "rev-vdW-DF2": 2.31, "RPBE": 2.72}, {"member": "O in place of both S atoms of one column", "note": "A trap lies on the path, out of which the atom has to climb about 3.5 eV in r²SCAN+rVV10, more than the barrier from above.", "r²SCAN+rVV10": 2.09, "HSE06+rVV10": 1.6, "rev-vdW-DF2": 2.02, "RPBE": 2.22}, {"member": "O in place of one S of the upper face", "note": "A trap lies on the path, out of which the atom has to climb about 4.2 eV in r²SCAN+rVV10, more than the barrier from above. On the way from below the atom meets a trap, out of which it has to climb about 3.2 eV in r²SCAN+rVV10, more than the barrier from that side. In r²SCAN+rVV10 the cell's moment is 3 μB at the upper landing and 1 at the top, so the barrier assumes that the spin changes freely on the way.", "r²SCAN+rVV10": 2.53, "HSE06+rVV10": 2.24, "rev-vdW-DF2": 2.38, "RPBE": 2.45}, {"member": "Re in place of one Mo", "note": "In r²SCAN+rVV10 the cell's moment is 4 μB at the upper landing and 0 at the top, so the barrier assumes that the spin changes freely on the way.", "r²SCAN+rVV10": 1.31, "HSE06+rVV10": 0.49, "rev-vdW-DF2": 1.23, "RPBE": 1.71}, {"member": "a 21.8° tilt boundary of pentagons and heptagons, with Mo–Mo bonds", "note": "In r²SCAN+rVV10 the opening holds the atom 3.9 eV more tightly than the perfect sheet does, so getting away costs more than passing.", "r²SCAN+rVV10": 1.14, "HSE06+rVV10": 1.01, "rev-vdW-DF2": 1.07, "RPBE": 1.23}, {"member": "a 21.8° tilt boundary of pentagons and heptagons, with S–S bonds", "note": "From above the atom relaxes as far as it does from below, so no barrier was found on the way in. What holds it back is the depth of its minimum. In r²SCAN+rVV10 the opening holds the atom 5.9 eV more tightly than the perfect sheet does, so getting away costs more than passing.", "r²SCAN+rVV10": 0.0}, {"member": "no defect", "note": "A trap lies on the path, out of which the atom has to climb about 3.6 eV in r²SCAN+rVV10, more than the barrier from above. In r²SCAN+rVV10 the cell's moment is 5 μB at the upper landing and 1 at the top, so the barrier assumes that the spin changes freely on the way.", "r²SCAN+rVV10": 2.19, "HSE06+rVV10": 1.61, "rev-vdW-DF2": 1.94, "RPBE": 2.37}, {"member": "one Mo vacancy", "note": "From above the atom relaxes as far as it does from below, so no barrier was found on the way in. What holds it back is the depth of its minimum. In r²SCAN+rVV10 the opening holds the atom 12.0 eV more tightly than the perfect sheet does, so getting away costs more than passing.", "r²SCAN+rVV10": 0.0}, {"member": "one S vacancy in the upper face", "note": "On the way from below the atom meets a trap, out of which it has to climb about 2.4 eV in r²SCAN+rVV10, more than the barrier from that side.", "r²SCAN+rVV10": 4.39, "HSE06+rVV10": 4.28, "rev-vdW-DF2": 4.18, "RPBE": 4.22}, {"member": "two S vacancies, one in each face and as close as they can be", "r²SCAN+rVV10": 3.58, "HSE06+rVV10": 3.41, "rev-vdW-DF2": 3.46, "RPBE": 3.68}, {"member": "two neighbouring S vacancies in the upper face", "note": "On the way from below the atom meets a trap, out of which it has to climb about 2.9 eV in r²SCAN+rVV10, more than the barrier from that side.", "r²SCAN+rVV10": 3.7, "HSE06+rVV10": 3.63, "rev-vdW-DF2": 3.57, "RPBE": 3.5}, {"member": "a vacancy of one Mo and three of its S neighbours (cut from the upper face)", "note": "A trap lies on the path, out of which the atom has to climb about 1.7 eV in r²SCAN+rVV10, more than the barrier from above. On the way from below the atom meets a trap, out of which it has to climb about 0.4 eV in r²SCAN+rVV10, more than the barrier from that side. In r²SCAN+rVV10 the opening holds the atom 5.9 eV more tightly than the perfect sheet does, so getting away costs more than passing.", "r²SCAN+rVV10": 1.39, "HSE06+rVV10": 1.33, "rev-vdW-DF2": 1.4, "RPBE": 1.43}, {"member": "two neighbouring empty S columns", "note": "A trap lies on the path, out of which the atom has to climb about 2.5 eV in r²SCAN+rVV10, more than the barrier from above. In r²SCAN+rVV10 the opening holds the atom 3.7 eV more tightly than the perfect sheet does, so getting away costs more than passing.", "r²SCAN+rVV10": 2.18, "HSE06+rVV10": 2.11, "rev-vdW-DF2": 2.13, "RPBE": 2.25}, {"member": "three empty S columns about one ring", "note": "In r²SCAN+rVV10 the opening holds the atom 4.4 eV more tightly than the perfect sheet does, so getting away costs more than passing.", "r²SCAN+rVV10": 2.39, "HSE06+rVV10": 2.33, "rev-vdW-DF2": 2.18, "RPBE": 2.53}]}, {"quantity": "the atom's binding energy in the deepest minimum that was found at the opening with the sheet's atoms in their places, from the free atom (positive where it binds), in eV", "methods_and_checks": ["Plane-wave PAW DFT in our DFT code, on a neutral, free-standing sheet. r²SCAN+rVV10 (in TaS₂ and NbS₂, rev-vdW-DF2) relaxed the minima and paths, which the learned potential PET-MAD-S 1.6 proposed, and the other functionals are single points at its structures. The barriers are unchecked, as we found no measured one for a metal's passage through a known opening. Against related measurements, mostly on supported sheets or bulk crystals, r²SCAN+rVV10 missed two of our marks. Taking a top under the free atom's energy plus 0.3 eV as passable, it gave 4 of 5 reported outcomes (3 of them inferred with DFT's help), but not the only one that was blocked, Au at bilayer silica. For K on graphene it gave a binding 46% (0.46 eV) stronger, and a height just over 7% lower, than those on graphite, against marks of 25% and 7%. It met our marks on 6 bond lengths in graphene's holes (1.2% off on average; 4 are EXAFS fits of N-doped carbon powders) and on adatoms' sites and magnetism (5 of 6 right, but not Co's site). The search can miss a lower path or minimum. A second one, with other random starts and twice the effort, moved 5 of 58 random cases' barriers by over 0.1 eV: one down by 0.4 eV (53%), and four up by 8 to 14%. Another learned potential led DFT to a barrier over 0.1 eV lower in 2 of 27 (by 4 to 5%), and to such a deeper minimum in 1 of 28 (by 7% of its binding). Cells about twice as large moved 10 barriers by 0.05 eV on average (1.5% of their mean, but 45% of the smallest), and their binding energies by up to 7%, though the cases that depend most on the k-mesh weren't among them. In 4 cases VASP, on the same structures, differed by up to 0.02 eV in the barrier (at most 8%) and up to 0.13 eV in the binding energy (29% of that one)."], "members": [{"member": "Nb in place of one Mo", "note": "In r²SCAN+rVV10 a minimum with an atom of the sheet out of its place lies 1.0 eV deeper.", "r²SCAN+rVV10": 3.93, "HSE06+rVV10": 4.16, "rev-vdW-DF2": 4.17, "RPBE": 3.4}, {"member": "O in place of both S atoms of one column", "note": "In r²SCAN+rVV10 a minimum with an atom of the sheet out of its place lies 1.47 eV deeper.", "HSE06+rVV10": 3.48, "rev-vdW-DF2": 3.76, "RPBE": 2.72}, {"member": "O in place of one S of the upper face", "note": "In r²SCAN+rVV10 a minimum with an atom of the sheet out of its place lies 1.7 eV deeper.", "HSE06+rVV10": 3.52, "rev-vdW-DF2": 3.71, "RPBE": 2.64}, {"member": "Re in place of one Mo", "note": "In r²SCAN+rVV10 a minimum with an atom of the sheet out of its place lies 0.65 eV deeper.", "r²SCAN+rVV10": 4.66, "HSE06+rVV10": 4.82, "rev-vdW-DF2": 5.18, "RPBE": 4.15}, {"member": "a 21.8° tilt boundary of pentagons and heptagons, with Mo–Mo bonds", "r²SCAN+rVV10": 6.51, "HSE06+rVV10": 7.01, "rev-vdW-DF2": 6.93, "RPBE": 5.82}, {"member": "a 21.8° tilt boundary of pentagons and heptagons, with S–S bonds", "r²SCAN+rVV10": 8.58, "HSE06+rVV10": 9.29, "rev-vdW-DF2": 8.99, "RPBE": 7.61}, {"member": "no defect", "note": "In r²SCAN+rVV10 a minimum with an atom of the sheet out of its place lies 1.43 eV deeper.", "r²SCAN+rVV10": 2.66, "HSE06+rVV10": 2.69, "rev-vdW-DF2": 2.97, "RPBE": 2.16}, {"member": "one Mo vacancy", "r²SCAN+rVV10": 14.7, "HSE06+rVV10": 15.58, "rev-vdW-DF2": 14.74, "RPBE": 13.52}, {"member": "one S vacancy in the upper face", "r²SCAN+rVV10": 5.55, "HSE06+rVV10": 5.82, "rev-vdW-DF2": 5.92, "RPBE": 4.88}, {"member": "two S vacancies, one in each face and as close as they can be", "r²SCAN+rVV10": 5.45, "HSE06+rVV10": 5.84, "rev-vdW-DF2": 5.9, "RPBE": 4.81}, {"member": "two neighbouring S vacancies in the upper face", "r²SCAN+rVV10": 6.16, "HSE06+rVV10": 6.36, "rev-vdW-DF2": 6.57, "RPBE": 5.54}, {"member": "a vacancy of one Mo and three of its S neighbours (cut from the upper face)", "r²SCAN+rVV10": 8.58, "HSE06+rVV10": 8.73, "rev-vdW-DF2": 9.07, "RPBE": 8.09}, {"member": "two neighbouring empty S columns", "note": "In r²SCAN+rVV10 a minimum with an atom of the sheet out of its place lies 0.34 eV deeper.", "r²SCAN+rVV10": 6.34, "HSE06+rVV10": 6.65, "rev-vdW-DF2": 6.75, "RPBE": 5.71}, {"member": "three empty S columns about one ring", "r²SCAN+rVV10": 7.04, "HSE06+rVV10": 7.1, "rev-vdW-DF2": 7.68, "RPBE": 6.53}]}]}